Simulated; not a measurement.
{"formula": "Sc5NS4", "space_group": "I4/mmm", "property": "Bader charges", "method": {"name": "r²SCAN, with Bader's analysis of the density", "program": "our DFT code", "known_error": "In our tests on over 100 crystals, our DFT code's and VASP's mean charges of an element differed by 0.01 e in the median, and by about 0.3 e at most, in perchlorates, where our DFT code's match a calculation with all the electrons."}, "notes": ["A Bader charge is not an oxidation state: in a salt it's usually smaller, and in an alloy it also counts how the atoms share the space.", "Our own script averages the atoms' charges, and gives any maximum of the density on a bond between two like atoms of a non-metal or metalloid to those atoms.", "Electrons between the atoms, as in an electride, count as an atom's unless the density has a maximum there."], "structure": {"cell": {"a": 3.588, "c": 25.798}, "sites": [["Sc", "2a", 0, 0, 0], ["Sc", "4e", 0, 0, 0.2036], ["Sc", "4e", 0, 0, 0.4182], ["N", "2b", 0, 0, 0.5], ["S", "4e", 0, 0, 0.0986], ["S", "4e", 0, 0, 0.3047]], "relaxed_in": "r²SCAN", "starting_structure": "a calculated one from the Alexandria database"}, "values": {"mean_charges_e": {"Sc": 1.65, "N": -1.98, "S": -1.57}, "mean_basin_volumes_Å3": {"Sc": 10.5, "N": 17.4, "S": 24.1}}, "ground_state": {"method": "r²SCAN", "program": "our DFT code", "energy_above_hull_meV_per_atom": 93, "magnetic_order": "none"}, "run_times": {"this_property": ["Our DFT code, r²SCAN single point with Bader charges (10 atoms, 512 k-points): 14 s on 4 vCPUs (AMD EPYC)."]}}